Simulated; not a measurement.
{"material": "amorphous Si₅₀Se₅₀", "family": "selector and phase-change alloys", "design": {"base": "Se", "second": "Si", "second_percent": 50, "third": null, "third_percent": 0, "fourth": null, "fourth_percent": 0}, "nominal_atomic_percent": {"Se": 50.0, "Si": 50.0}, "method": "One cell of this glass, which learned potentials quenched from the melt and DFT then relaxed. One cell's values scatter about the glass's. The melts were cooled under a load, which was chosen to bring six trial glasses near their measured densities. So fast a quench leaves more disorder than a real glass has, and the composition may really crystallise or unmix. VASP then calculated the cells in r²SCAN+rVV10 at one k-point, without spin. A learned potential proposes how the ions follow a strain or a field, and directions in which it slides are pinned. That can leave one cell's modulus a fifth too high. The moduli are Voigt's averages, an upper bound. Neighbours are counted within 0.4 Å of the sum of their covalent radii but not across four-membered rings, and their means are over the atoms. The mean bond length averages each kind of bond's median. The formation energy is from the elements' crystals and molecules, with no correction. The electrons' responses are plain r²SCAN's. The spectrum is of independent electrons on a finer mesh, with the empty bands raised by HSE06's shift. Tauc's line is fitted where α is 100,000 to 400,000 per cm. The index is at 1550 nm, from that spectrum alone. The index leaves out the defects' absorption, below the Tauc gap or under 0.25 eV in r²SCAN. A nearly gapless cell's index can be a fifth from the others'.", "check_against_measurements": {"summary": "Against measurements on chalcogenide films and glasses, this method's mean error, and its root-mean-square error in a change, were: density 3% low and 4% (32 cases, and 1 with no value); Young's modulus 14% low and 20% (32 cases); index 7% high and 11% (18 cases); dielectric constant κ 4% high and 24% (8 cases, and 2 with no value); Tauc gap 22% low and 29% (27 cases). Over amorphous materials of all sorts, they were 1% high and 2% for 50 bond lengths, and 1% high and 13% for 53 coordination numbers. Between like materials the Tauc gap did no better than predicting no change. There were too few cases to judge dielectric constant κ. No formation energy or thermal conductivity was compared.", "properties": {"density": {"bar": "met", "least_change_taken_as_resolved": "10%"}, "Young's modulus": {"bar": "missed, with an error in a change of 20%, against a bar of 13% and 44% for predicting no change", "least_change_taken_as_resolved": "22%"}, "refractive index": {"bar": "missed, with an error in a change of 11%, against a bar of 3.5% and 22% for predicting no change", "least_change_taken_as_resolved": "13%"}, "mean bond length": {"bar": "missed, with an error in a change of 2.7% among films, against a bar of 2% and 22% for predicting no change", "least_change_taken_as_resolved": "4%"}, "mean coordination number": {"bar": "missed, with an error in a change of 13% (15% among films), against a bar of 10% and 69% for predicting no change", "least_change_taken_as_resolved": "17%"}}, "failed": {"Tauc gap, between like materials": "an error in a change of 29%, against a bar of 9% and 24% for predicting no change"}}, "atoms_in_the_cell": {"Se": 50, "Si": 50}, "density_g_per_cm3": 3.188, "youngs_modulus_gpa": 28.2, "mean_coordination": 3.0, "mean_bond_length_angstrom": 2.319, "formation_energy_ev_per_atom": -0.244, "static_dielectric_constant": 7.568, "refractive_index": 2.494, "tauc_gap_ev": 1.947, "bulk_modulus_gpa": 17.658, "shear_modulus_gpa": 11.428, "electronic_dielectric_constant": 6.001, "hse06_gap_between_levels_at_gamma_ev": 1.226, "failures": [], "structure_from_the_learned_potential": {"cubic_cell_side_angstrom": 14.066, "positions_angstrom": {"Se": [[7.645, 10.957, 1.167], [9.009, 2.436, 3.566], [8.296, 5.663, 6.854], [0.112, 10.63, 6.851], [4.586, 10.397, 3.229], [4.803, 13.464, 6.346], [2.793, 2.538, 6.723], [3.647, 6.833, 11.638], [0.632, 9.651, 11.737], [2.805, 1.523, 13.944], [6.623, 4.638, 11.416], [9.811, 8.237, 1.189], [12.593, 3.391, 5.923], [4.689, 4.684, 0.361], [9.666, 5.608, 12.56], [6.667, 7.779, 13.604], [2.106, 13.44, 10.317], [13.103, 5.441, 12.344], [5.297, 1.355, 9.42], [13.963, 6.739, 6.913], [6.999, 13.933, 13.324], [11.6, 10.673, 13.455], [4.098, 12.025, 14.061], [13.787, 1.826, 8.665], [7.041, 9.11, 8.353], [13.449, 7.94, 1.196], [8.836, 12.55, 8.911], [1.17, 10.576, 1.666], [9.902, 1.087, 11.358], [2.081, 3.306, 3.239], [6.706, 2.521, 6.359], [3.045, 8.679, 8.09], [11.187, 6.192, 3.767], [11.653, 7.745, 9.909], [10.254, 8.691, 6.331], [5.322, 5.106, 4.357], [13.911, 13.955, 4.984], [1.494, 4.808, 9.713], [10.614, 0.287, 6.019], [1.55, 8.684, 4.446], [3.07, 7.493, 1.249], [7.011, 8.492, 4.69], [2.967, 13.547, 3.297], [4.762, 5.503, 8.068], [0.486, 13.016, 13.353], [8.459, 9.766, 11.494], [7.999, 5.179, 1.859], [5.552, 1.899, 2.166], [8.001, 11.832, 5.385], [11.151, 11.257, 3.591]], "Si": [[12.207, 1.42, 4.762], [0.002, 0.332, 10.331], [0.912, 4.853, 13.538], [11.478, 5.155, 13.903], [10.806, 9.368, 8.465], [2.537, 4.782, 11.793], [3.18, 1.41, 10.208], [1.618, 6.587, 5.414], [5.432, 6.051, 12.776], [6.744, 13.783, 5.157], [8.87, 3.122, 1.382], [13.329, 11.43, 12.04], [13.539, 1.0, 12.606], [5.026, 7.317, 4.82], [6.046, 12.591, 1.02], [6.193, 4.782, 6.447], [1.855, 2.72, 8.822], [3.64, 6.959, 6.689], [8.805, 10.235, 9.279], [3.134, 11.67, 2.037], [12.587, 12.586, 10.095], [8.097, 7.95, 6.639], [10.34, 13.011, 10.58], [5.658, 3.216, 12.906], [0.753, 2.511, 13.967], [8.899, 0.303, 2.77], [0.785, 0.03, 2.924], [8.539, 6.618, 0.181], [12.686, 10.796, 8.578], [13.992, 12.458, 1.512], [0.395, 2.164, 2.157], [4.811, 1.528, 7.205], [3.566, 2.633, 12.122], [11.538, 6.759, 1.58], [3.507, 8.364, 3.342], [6.974, 2.033, 0.392], [12.706, 4.495, 3.9], [11.252, 1.113, 13.251], [11.705, 12.098, 1.555], [0.769, 8.633, 7.884], [0.878, 5.229, 3.564], [11.078, 2.983, 0.593], [1.049, 6.341, 1.454], [12.228, 2.568, 2.658], [8.766, 12.514, 14.004], [9.73, 11.464, 12.216], [10.335, 13.856, 0.948], [13.563, 9.026, 9.809], [6.532, 14.014, 2.829], [9.736, 12.943, 4.426]]}}, "structure_relaxed_by_dft": {"cubic_cell_side_angstrom": 14.074, "positions_angstrom": {"Se": [[7.743, 10.878, 1.158], [8.986, 2.376, 3.545], [8.265, 5.722, 6.823], [0.05, 10.664, 6.803], [4.513, 10.461, 3.267], [4.69, 13.576, 6.222], [2.745, 2.662, 6.763], [3.672, 6.843, 11.754], [0.792, 9.766, 11.508], [2.853, 1.461, 13.945], [6.627, 4.629, 11.422], [9.885, 8.228, 1.081], [12.575, 3.598, 5.982], [4.763, 4.634, 0.419], [9.693, 5.502, 12.574], [6.733, 7.75, 13.612], [2.056, 13.501, 10.285], [13.141, 5.26, 12.348], [5.256, 1.432, 9.385], [13.977, 6.726, 6.915], [7.12, 13.829, 13.294], [11.642, 10.246, 12.849], [4.167, 11.985, 14.058], [13.756, 1.976, 8.749], [6.986, 9.136, 8.307], [13.534, 7.893, 1.076], [8.877, 12.667, 8.829], [1.128, 10.601, 1.613], [9.952, 1.115, 11.489], [2.044, 3.229, 3.233], [6.677, 2.577, 6.304], [3.008, 8.732, 8.021], [11.261, 6.306, 3.738], [11.652, 7.76, 9.818], [10.206, 8.744, 6.332], [5.281, 5.151, 4.367], [14.022, 0.163, 5.132], [1.583, 4.906, 9.766], [10.533, 0.633, 6.146], [1.47, 8.63, 4.365], [3.098, 7.492, 1.212], [6.987, 8.542, 4.623], [2.857, 13.643, 3.129], [4.76, 5.65, 8.083], [0.355, 12.938, 13.43], [8.212, 9.986, 11.416], [8.055, 5.152, 1.9], [5.595, 1.711, 2.116], [8.033, 11.88, 5.513], [11.484, 11.597, 4.193]], "Si": [[12.209, 1.568, 4.885], [14.031, 0.39, 10.342], [0.948, 4.755, 13.579], [11.501, 5.071, 13.925], [10.733, 9.426, 8.46], [2.598, 4.774, 11.851], [3.165, 1.436, 10.217], [1.616, 6.568, 5.396], [5.482, 6.024, 12.838], [6.791, 13.879, 5.24], [8.837, 3.067, 1.378], [13.315, 11.417, 11.888], [13.529, 0.924, 12.653], [5.009, 7.38, 4.763], [6.143, 12.531, 0.997], [6.156, 4.825, 6.475], [1.841, 2.799, 8.874], [3.638, 7.014, 6.633], [8.712, 10.344, 9.223], [3.072, 11.703, 1.982], [12.564, 12.667, 10.03], [8.046, 7.999, 6.596], [10.314, 13.064, 10.585], [5.728, 3.185, 12.946], [0.785, 2.417, 13.969], [8.999, 0.188, 2.818], [0.607, 14.011, 2.953], [8.59, 6.56, 0.191], [12.641, 10.846, 8.541], [13.674, 12.328, 1.611], [0.341, 2.088, 2.142], [4.772, 1.581, 7.145], [3.635, 2.614, 12.148], [11.6, 6.761, 1.522], [3.473, 8.416, 3.297], [7.02, 1.892, 0.356], [12.727, 4.573, 3.909], [11.285, 1.006, 13.411], [11.471, 11.489, 1.822], [0.743, 8.668, 7.821], [0.909, 5.191, 3.551], [11.065, 2.924, 0.676], [1.099, 6.296, 1.439], [12.234, 2.611, 2.723], [8.945, 12.43, 14.058], [9.79, 11.42, 12.168], [10.55, 13.614, 1.115], [13.552, 9.08, 9.744], [6.613, 13.856, 2.876], [9.807, 13.04, 4.676]]}}, "run_times": ["melt and quench on a learned NEP in LAMMPS, and an anneal on PET-MAD-S 1.6, 6 runs (100 atoms): 716 to 774 s each on 4 vCPUs (Intel Xeon).", "r²SCAN+rVV10 relaxation in VASP, 6 runs (100 atoms): 375 to 1,194 s each on 16 vCPUs (AMD EPYC, Intel Xeon).", "r²SCAN response to a field in VASP, 4 runs (100 atoms): 1,224 to 2,171 s each on 16 vCPUs (AMD EPYC, Intel Xeon).", "r²SCAN+rVV10 force constants in VASP, 4 runs (100 atoms): 396 to 825 s each on 16 vCPUs (Intel Xeon).", "r²SCAN+rVV10 elastic constants in VASP, 6 runs (100 atoms): 551 to 1,313 s each on 16 vCPUs (AMD EPYC, Intel Xeon).", "HSE06 levels in VASP, 4 runs (100 atoms): 83 to 147 s each on 16 vCPUs (AMD EPYC, Intel Xeon).", "r²SCAN optical spectrum in VASP, 4 runs (100 atoms): 344 to 493 s each on 16 vCPUs (AMD EPYC, Intel Xeon)."]}